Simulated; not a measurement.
{"formula": "Cs3Sb2Br6Cl3", "space_group": "P-3m1", "property": "band gap", "method": {"name": "HSE06, without phonons or spin–orbit coupling, but for the values that name the coupling", "program": "dft", "known_error": "In our tests on 31 oxides and halides of Zn, Cd, Ga, In, Ge, Sn or Sb, HSE06's gap was nearly always narrower than the measured one, by 0.55 eV on average."}, "notes": ["The change that spin–orbit coupling makes to the gap is from HSE06 made self-consistent with it."], "values": {"band_gap_eV": 2.55, "gap_type": "direct", "valence_top_at": "Γ", "conduction_bottom_at": "Γ", "least_direct_gap_eV": 2.55, "band_gap_with_spin_orbit_eV": 2.45, "least_direct_gap_with_spin_orbit_eV": 2.45}, "structure": {"cell": {"a": 7.717, "c": 9.439}, "sites": [["Cs", "1a", 0, 0, 0], ["Cs", "2d", "1/3", "2/3", 0.3235], ["Sb", "2d", "1/3", "2/3", 0.8195], ["Br", "6i", 0.1668, 0.8332, 0.6648], ["Cl", "3e", 0.5, 0, 0]], "relaxed_in": "r²SCAN+rVV10", "starting_structure": "a calculated one, made by putting other elements into a structure from the Materials Project or the Crystallography Open Database and relaxing it with the learned potential PET-OMat"}, "ground_state": {"method": "r²SCAN+rVV10", "program": "dft", "energy_above_hull_meV_per_atom": 0, "band_gap_eV": 2.14, "band_gap_with_spin_orbit_eV": 2.05, "magnetic_order": "none"}, "notes_on_the_results": {"notes": ["The remaining notes are on the crystal's structure and ground state.", "The crystal's relaxation began in space group P321 with 14 atoms in the primitive cell, and ended within 0.03 Å of the higher symmetry of space group P-3m1."]}, "run_times": {"this_property": ["HSE06 single point with band energies (14 atoms, 18 k-points, bands at 2 k-points): 54 s on 16 vCPUs (Intel Xeon).", "HSE06 single point (14 atoms, 9 k-points): 10 s on 16 vCPUs (AMD EPYC).", "HSE06+SOC single point (14 atoms, 9 k-points): 61 s on 16 vCPUs (AMD EPYC).", "Together these used 33 vCPU-minutes."]}}